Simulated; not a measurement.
{"formula": "CaLaCrWO6", "space_group": "Pc", "property": "orbital make-up of the electronic states", "method": {"name": "r²SCAN+U (U = 1 eV on Cr and 3 eV on W), with Löwdin's projections of the states", "program": "our DFT code", "known_error": "In our tests on eleven compounds of Cr to Ni, VASP's U, which acts on other orbitals than our DFT code's, gave the d states 1 to 9 points more of the valence edge, in one made the lowest empty state another band's, and moved the d states' centre up by up to 0.4 eV and the anion's p down by up to 0.6 in the five where those were compared, while another choice of orbitals often changes a share by 10 to 60% of itself."}, "notes": ["Our DFT code projects the states on free atoms' orbitals, made orthogonal by Löwdin's method, and our own script averages over energy, so counts and shares are approximate.", "A shell's centre is the mean energy of the middle 80% of its filled states, over all its element's atoms, and its marks are the means around their 10% and 90% points. Its count includes its share of the bonds, so a formally empty shell has one too.", "What a shell has below the lowest energy that is counted, as in the 2s bands of N, O and F, is left out, so its count can be short.", "Energies are from the valence-band top, and states are counted down to −12 eV. A shell may have gaps between its marks, so its centre is a mean and needn't be a level. Weight in a distant band can pull a mark far out, and the centre too.", "The U lowers the filled states of the shell that it acts on and raises the empty ones, so these figures depend on its size.", "The shares of the highest filled and the lowest empty state are means over any states that are degenerate with them. Those within 0.3 eV can differ, since a flatter band nearby can outweigh that state.", "The rest of the states lies in shells that aren't named, such as most elements' outer s, or in no orbital, as between the atoms. Most metals' empty p shells aren't projected on, so their neighbours' counts and shares take in part of that weight.", "The empty d shell of Ca is projected on for the shares, and not for the counts.", "The d shells of Ca and La are wide enough to take in part of the neighbours' states, so their weight in the filled states can be too high.", "The f shell of La is empty in the free atom, so its count is mixed in from other states, and its weight in the filled states depends much on the projection.", "r²SCAN puts the empty f levels of La too low, so their share of the lowest empty states can be too high.", "These states are calculated without spin–orbit coupling, which would split W 5d.", "The remaining notes are on the crystal's structure and ground state.", "The gap in r²SCAN+U may be too narrow, but a U on Mo or W can also open a gap in a crystal that is really a metal.", "The magnetic orders were compared without spin–orbit coupling, which is strong on W, and can change which is lowest.", "r²SCAN+U can choose the wrong magnetic order, or give one to a crystal that really has none."], "caution": "The crystal's structure or ground state is in some doubt; see the notes after the results.", "structure": {"cell": {"a": 5.516, "b": 5.611, "c": 9.573, "beta": 125.83}, "sites": [["Ca", "2a", 0, 0.2012, 0], ["La", "2a", 0.4799, 0.288, 0.5045], ["Cr", "2a", 0.7369, 0.2498, 0.2512], ["W", "2a", 0.2386, 0.2502, 0.7524], ["O", "2a", 0.0652, 0.0363, 0.2915], ["O", "2a", 0.3999, 0.4574, 0.2082], ["O", "2a", 0.4893, 0.0309, 0.707], ["O", "2a", 0.5773, 0.2659, 1.003], ["O", "2a", 0.909, 0.227, 0.4996], ["O", "2a", 0.9831, 0.4636, 0.7997]], "relaxed_in": "r²SCAN+U (U = 1 eV on Cr and 3 eV on W)", "starting_structure": "a calculated one from the Alexandria database"}, "values": {"filled_shells": {"La 5d": {"electrons_per_atom": 1.2, "centre_eV": -5.05, "lower_mark_eV": -6.8, "upper_mark_eV": -2.7}, "La 4f": {"electrons_per_atom": 0.2, "centre_eV": -3.81, "lower_mark_eV": -6.0, "upper_mark_eV": -1.1}, "Cr 3d": {"electrons_per_atom": 4.1, "centre_eV": -3.56, "lower_mark_eV": -6.4, "upper_mark_eV": -1.5}, "W 5d": {"electrons_per_atom": 3.6, "centre_eV": -4.4, "lower_mark_eV": -6.9, "upper_mark_eV": -0.3}, "O 2p": {"electrons_per_atom": 5.0, "centre_eV": -4.59, "lower_mark_eV": -6.7, "upper_mark_eV": -2.7}}, "shares_within_0.3_eV_of_the_valence_band_top_percent": {"W 5d": 52, "O 2p": 40, "La 5d": 2, "Cr 3d": 2, "La 4f": 1, "Ca 3d": 1, "the rest": 2}, "shares_within_0.3_eV_of_the_conduction_band_bottom_percent": {"W 5d": 57, "O 2p": 17, "Cr 3d": 15, "La 4f": 3, "La 5d": 3, "Ca 3d": 1, "the rest": 3}, "shares_of_the_highest_filled_state_percent": {"W 5d": 51, "O 2p": 42, "Cr 3d": 3, "La 4f": 1, "La 5d": 1, "Ca 3d": 1, "the rest": 2}, "shares_of_the_lowest_empty_state_percent": {"W 5d": 54, "O 2p": 20, "Cr 3d": 15, "La 4f": 5, "La 5d": 4, "Ca 3d": 1, "the rest": 2}, "other_spins_edge_below_the_valence_band_top_eV": 1.35, "other_spins_edge_above_the_conduction_band_bottom_eV": 0.02, "top_and_bottom_have_opposite_spins": false}, "ground_state": {"method": "r²SCAN+U", "program": "our DFT code", "energy_above_hull_meV_per_atom": 74, "magnetic_order": "ferrimagnetic"}, "notes_on_the_results": {"notes": ["The remaining notes are on the crystal's structure and ground state.", "The lowest calculated mixture of competing phases rests on the fitted energy of W, with which that metal's compounds are usually off by 0.1 eV for each of its atoms, and seldom by over 0.3. Alloys and other metal-rich compounds of W are left out in r²SCAN+U, and one of them might lower the mixture.", "In rougher runs, whose k-points may differ, another magnetic order lies only 2.5 meV per Cr or W atom above the one that is given, and has a gap in r²SCAN+U that is about 0.5 eV wider.", "The electrons with a U may settle in several states, and this is the lowest that a search found in this cell."]}, "run_times": {"this_property": ["Our DFT code, r²SCAN+U single point with density of states, 2 runs (20 atoms, 100 k-points, 700-point k-mesh for the density of states, spin-polarised): 2.5 to 2.8 min each on 16 vCPUs (AMD EPYC).", "Of these, the runs added for the analysis of the shells (methods run: r²SCAN+U) used 40 vCPU-minutes.", "Of these, the runs added for the analysis of the band edges (methods run: r²SCAN+U) used 45 vCPU-minutes.", "A calculation may also rest on runs that weren't added for it."]}}